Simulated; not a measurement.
{"material": "amorphous SiO₂/largely crystalline HfO₂ with an oxide layer of 50% Eu and 50% La", "family": "dipole layers between amorphous silica and largely crystalline hafnia", "design": {"dopant": "La", "codopant": "Eu", "share": 50}, "added_cations_1e14_per_cm2": {"Eu": 3.63, "La": 3.63}, "method": "Learned potentials made this structure. NEP89 quenched the two films, and PET-MAD relaxed them, and then, with every mass set to 25 u, melted the middle of the stack at 5000 K, held it at 3200 K for 4.5 ps, cooled it to 1400 K in 9 ps and then to 100 K, and relaxed it. r²SCAN in VASP at 420 eV (PAW, Γ point, dipole correction) then relaxed it for up to 12 steps, towards 0.12 eV/Å. Atoms tagged 0 stayed where the potentials put them, and those tagged 2 moved as one body. A threshold shift is the vacuum step of a blank, which is the same stack with a layer of HfO₂, less this stack's. The learned potential is poor for open 4f shells, so it melted Y in place of Eu, and only the DFT relaxation tells the two apart. There Eu is trivalent, with its 4f electrons held in the core, so their levels are left out of the gap. Our DFT code has no PAW file of Eu, Gd or Yb with 4f in the core, so VASP calculated these cells. The undoped ones are our DFT code's.", "check_against_measurements": "This method missed its check: for six elements, differences between mean shifts were 0.32 V off, where 0.25 was allowed and predicting no change gives 0.44. That supports a large change's direction, and not its size. The other quantities are unchecked. No measured shift was compared for Eu.", "limits": "There is no silicon channel, gate metal or fixed charge, and the layer was put at the interface by hand. The potentials have no explicit long-range electrostatics. PET-MAD's energies favour large dipoles more than r²SCAN's do, so it probably exaggerates differences between layers. The slab's free faces can set its gap. The melt's height is fixed by an assumed volume for each oxide, which the added thickness mostly repeats.", "note": "This is one small glass. Its step scatters from glass to glass by 0.6 to 1.2 V, depending on the layer, so only the mean of many is a prediction. A state's shares are of its weight inside VASP's PAW spheres, and another division would give other shares.", "zero_of_the_shifts": "The blank only adds HfO₂ to HfO₂, which should shift nothing, yet its vacuum step lies 0.26 ± 0.05 V from that of the stack with no layer, for an unknown cause. So the zero of these shifts is unsure by about that much, and those from the blank were mostly more negative than the measured ones.", "threshold_shift_of_all_cells_V": {"mean": -0.536, "standard_error": 0.068, "cells": 127, "mean_from_the_stack_with_no_layer": -0.275}, "r2SCAN": {"vacuum_step_hafnia_less_silica_eV": -0.199, "slab_gap_eV": 3.998, "highest_filled_state_shares": {"O": 0.95, "Si": 0.0, "Hf": 0.04, "Eu": 0.0, "La": 0.01}, "lowest_empty_state_shares": {"O": 0.01, "Si": 0.0, "Hf": 0.01, "Eu": 0.0, "La": 0.98}, "threshold_shift_V": -1.428, "largest_force_left_eV_per_angstrom": 0.404, "dopants": {"Eu": {"effective_coordination_number": 5.05, "oxygen_bond_angstrom": 2.294, "share_of_its_oxygens_on_Si": 0.32, "share_of_its_oxygens_on_Hf": 0.79}, "La": {"effective_coordination_number": 4.89, "oxygen_bond_angstrom": 2.406, "share_of_its_oxygens_on_Si": 0.47, "share_of_its_oxygens_on_Hf": 0.58}}, "Si_O_Si_bridges": 41, "oxygens_on_one_Si": 14, "O_O_bonds": 0}, "structure_from_the_learned_potentials": {"cell_angstrom": [10.5, 10.5, 30.0], "elements": "O O O Si O Si Si Si O O O O O O Si O Si Si O O O O O O Si O Si O O Si Si Si O Si O O O Si Si O O O O O O O O Si O O O Si O Si O O O O O O Si O Si O Si O Si O Si O Si O O O O O O O Hf O O O O O O Hf Hf Hf O Hf O Hf O O Hf O O O O O O O O O O Hf O O Hf O O O O Hf O Hf Hf O O O O Hf O Hf O O Hf O O O Hf Hf O O Hf Hf Hf Hf O Hf Hf O O Hf Eu O La O O La Eu O La O O O O La Eu O O O O Eu", "tags": "10100011111111100111100011000101010111110011101110101110000000100111000011211211212212221111122212121121122211221111222221211221111121222221222111111111111111111111", "positions_angstrom": [[3.722, 8.172, 16.766], [4.009, 0.845, 5.966], [3.598, 6.215, 10.89], [4.506, 9.771, 6.081], [3.148, 3.468, 6.434], [2.521, 4.906, 7.03], [2.596, 6.016, 9.647], [8.332, 3.015, 9.184], [6.219, 7.672, 15.862], [9.675, 5.779, 11.272], [0.376, 3.623, 12.207], [8.896, 1.816, 13.007], [1.889, 7.475, 9.27], [0.439, 1.198, 16.395], [8.974, 3.897, 16.067], [4.399, 2.02, 8.326], [7.486, 9.611, 6.273], [5.508, 1.552, 9.441], [4.03, 8.781, 14.337], [4.949, 1.652, 10.99], [6.245, 2.44, 13.223], [7.993, 0.663, 6.131], [10.472, 0.589, 6.516], [8.596, 8.468, 5.858], [7.706, 2.762, 13.749], [10.24, 8.289, 10.56], [9.773, 7.464, 6.414], [3.448, 8.718, 5.37], [9.188, 4.302, 8.544], [4.802, 2.395, 12.444], [3.411, 1.947, 7.029], [9.157, 7.315, 11.347], [0.634, 7.739, 5.525], [9.336, 3.189, 12.153], [2.069, 1.305, 7.687], [3.86, 1.458, 13.313], [4.938, 10.485, 16.279], [0.913, 0.112, 15.294], [0.655, 5.19, 11.704], [6.019, 5.755, 11.23], [2.666, 6.396, 6.322], [0.243, 10.16, 8.912], [7.926, 2.864, 15.32], [4.262, 3.884, 12.112], [1.45, 5.063, 10.296], [9.349, 5.873, 6.342], [5.845, 10.434, 9.528], [3.771, 9.488, 15.762], [2.058, 9.682, 11.76], [8.902, 1.745, 8.41], [6.719, 2.674, 9.247], [9.834, 4.478, 7.055], [7.773, 7.515, 10.566], [4.584, 5.464, 11.946], [8.86, 2.92, 10.677], [1.863, 9.152, 7.21], [10.144, 7.732, 7.991], [6.03, 9.548, 5.5], [9.42, 3.087, 6.25], [0.948, 4.583, 7.204], [9.185, 1.55, 6.81], [3.348, 5.159, 8.387], [6.167, 7.273, 10.643], [7.209, 9.273, 7.836], [2.166, 7.961, 6.096], [4.533, 6.046, 13.436], [0.516, 8.433, 9.143], [5.404, 8.398, 11.475], [1.078, 0.036, 7.572], [4.611, 9.432, 7.679], [5.838, 8.989, 8.634], [5.655, 7.423, 9.022], [10.458, 4.085, 15.429], [0.562, 4.32, 20.981], [1.639, 4.258, 24.578], [5.597, 2.84, 18.814], [8.131, 0.233, 16.683], [4.078, 0.749, 24.627], [1.372, 9.443, 20.406], [8.295, 7.638, 20.5], [1.674, 2.511, 22.621], [2.393, 6.24, 15.662], [1.638, 0.758, 24.574], [6.89, 7.752, 24.578], [0.569, 0.748, 21.04], [5.515, 4.252, 23.104], [0.267, 4.254, 23.102], [8.184, 6.001, 24.202], [0.486, 2.625, 19.007], [9.794, 4.274, 19.291], [2.834, 0.756, 19.761], [1.95, 5.959, 20.52], [5.85, 5.959, 18.859], [4.08, 4.251, 24.628], [5.515, 0.75, 23.105], [9.328, 0.754, 24.63], [2.872, 7.75, 20.861], [1.676, 9.502, 22.62], [5.911, 9.912, 18.653], [9.331, 4.253, 24.628], [9.985, 9.58, 19.235], [0.398, 7.65, 20.846], [9.647, 2.505, 22.812], [5.138, 5.336, 16.534], [8.463, 5.8, 18.679], [8.182, 9.5, 24.203], [9.652, 9.506, 22.814], [4.399, 2.5, 22.814], [9.611, 7.603, 18.986], [8.995, 3.352, 17.586], [6.925, 6.003, 22.619], [9.65, 6.003, 22.809], [3.012, 4.031, 20.033], [7.005, 6.27, 17.154], [5.83, 7.668, 21.004], [6.749, 9.498, 16.866], [8.181, 2.502, 24.205], [4.4, 9.5, 22.812], [6.926, 9.497, 22.621], [6.89, 4.255, 24.575], [1.64, 7.751, 24.572], [6.766, 2.552, 20.519], [1.676, 5.999, 22.616], [1.85, 7.144, 17.404], [0.598, 5.956, 18.912], [4.4, 6.0, 22.812], [0.264, 0.756, 23.104], [5.776, 0.83, 20.997], [8.267, 4.101, 20.535], [5.758, 4.352, 21.028], [4.311, 4.388, 18.402], [1.776, 2.37, 20.48], [9.332, 7.751, 24.624], [0.196, 9.295, 14.718], [0.267, 7.752, 23.1], [5.518, 7.75, 23.105], [2.931, 6.0, 24.2], [2.93, 2.502, 24.203], [4.08, 7.75, 24.628], [7.091, 5.956, 20.529], [2.932, 9.499, 24.202], [6.924, 2.501, 22.622], [6.887, 0.751, 24.575], [4.355, 6.713, 15.249], [7.4, 9.743, 20.468], [1.197, 5.985, 12.964], [4.428, 8.072, 19.338], [3.384, 3.004, 17.249], [8.316, 5.396, 15.906], [0.093, 10.107, 12.396], [4.017, 9.858, 12.322], [8.135, 1.273, 19.805], [10.296, 6.792, 14.651], [9.238, 7.925, 12.829], [1.162, 1.093, 14.008], [7.798, 8.071, 17.852], [1.99, 8.743, 18.609], [1.91, 2.911, 15.275], [4.379, 1.144, 18.279], [3.132, 6.127, 18.657], [8.308, 4.123, 13.028], [2.396, 10.274, 15.94], [10.459, 7.462, 16.944], [9.56, 1.032, 18.124]]}, "structure_after_r2SCAN": {"cell_angstrom": [10.5, 10.5, 30.0], "elements": "O O O Si O Si Si Si O O O O O O Si O Si Si O O O O O O Si O Si O O Si Si Si O Si O O O Si Si O O O O O O O O Si O O O Si O Si O O O O O O Si O Si O Si O Si O Si O Si O O O O O O O Hf O O O O O O Hf Hf Hf O Hf O Hf O O Hf O O O O O O O O O O Hf O O Hf O O O O Hf O Hf Hf O O O O Hf O Hf O O Hf O O O Hf Hf O O Hf Hf Hf Hf O Hf Hf O O Hf Eu O La O O La Eu O La O O O O La Eu O O O O Eu", "tags": "10100011111111100111100011000101010111110011101110101110000000100111000011211211212212221111122212121121122211221111222221211221111121222221222111111111111111111111", "positions_angstrom": [[3.403, 8.323, 16.783], [4.009, 0.845, 5.966], [3.558, 6.243, 10.911], [4.506, 9.771, 6.081], [3.148, 3.468, 6.434], [2.521, 4.906, 7.03], [2.575, 6.009, 9.66], [8.332, 3.022, 9.181], [5.916, 7.774, 15.941], [9.661, 5.795, 11.27], [0.308, 3.638, 12.231], [8.793, 1.856, 13.018], [1.857, 7.462, 9.276], [0.258, 1.343, 16.395], [8.738, 4.037, 16.118], [4.399, 2.02, 8.326], [7.486, 9.611, 6.273], [5.519, 1.578, 9.43], [3.741, 8.857, 14.348], [4.961, 1.777, 10.949], [6.15, 2.486, 13.245], [7.993, 0.663, 6.131], [10.472, 0.589, 6.516], [8.596, 8.468, 5.858], [7.608, 2.816, 13.758], [10.185, 8.305, 10.562], [9.773, 7.464, 6.414], [3.448, 8.718, 5.37], [9.188, 4.302, 8.544], [4.732, 2.436, 12.428], [3.411, 1.947, 7.029], [9.132, 7.324, 11.364], [0.634, 7.739, 5.525], [9.263, 3.224, 12.166], [2.069, 1.305, 7.687], [3.786, 1.441, 13.216], [4.825, 10.543, 16.218], [0.83, 0.278, 15.32], [0.63, 5.19, 11.719], [5.952, 5.775, 11.305], [2.666, 6.396, 6.322], [0.243, 10.16, 8.912], [7.803, 2.934, 15.327], [4.174, 3.944, 12.211], [1.443, 5.041, 10.316], [9.349, 5.873, 6.342], [5.839, 10.455, 9.523], [3.584, 9.616, 15.762], [1.915, 9.766, 11.623], [8.902, 1.745, 8.41], [6.725, 2.698, 9.191], [9.834, 4.478, 7.055], [7.739, 7.49, 10.597], [4.508, 5.521, 12.026], [8.834, 2.925, 10.68], [1.863, 9.152, 7.21], [10.144, 7.732, 7.991], [6.03, 9.548, 5.5], [9.42, 3.087, 6.25], [0.948, 4.583, 7.204], [9.185, 1.55, 6.81], [3.348, 5.159, 8.387], [6.134, 7.265, 10.657], [7.209, 9.273, 7.836], [2.166, 7.961, 6.096], [4.414, 6.152, 13.499], [0.493, 8.44, 9.169], [5.383, 8.424, 11.446], [1.078, 0.036, 7.572], [4.611, 9.432, 7.679], [5.838, 8.989, 8.634], [5.655, 7.423, 9.022], [10.22, 4.288, 15.481], [0.254, 4.426, 21.054], [1.336, 4.351, 24.634], [5.279, 2.937, 18.879], [7.95, 0.272, 16.645], [3.775, 0.842, 24.684], [1.055, 9.521, 20.477], [8.023, 7.656, 20.549], [1.371, 2.604, 22.677], [2.132, 6.323, 15.734], [1.335, 0.851, 24.63], [6.588, 7.845, 24.634], [0.278, 0.839, 21.094], [5.213, 4.345, 23.16], [-0.035, 4.348, 23.158], [7.881, 6.094, 24.258], [0.21, 2.748, 19.088], [9.495, 4.364, 19.376], [2.523, 0.888, 19.786], [1.636, 6.078, 20.598], [5.558, 6.068, 18.923], [3.778, 4.344, 24.684], [5.212, 0.843, 23.161], [9.026, 0.847, 24.686], [2.561, 7.87, 20.923], [1.373, 9.596, 22.676], [5.674, 9.994, 18.656], [9.029, 4.346, 24.684], [9.646, 9.626, 19.351], [0.107, 7.724, 20.916], [9.344, 2.599, 22.868], [4.854, 5.465, 16.602], [8.164, 5.864, 18.726], [7.879, 9.594, 24.26], [9.349, 9.599, 22.87], [4.096, 2.594, 22.871], [9.32, 7.651, 19.032], [8.774, 3.481, 17.626], [6.623, 6.096, 22.675], [9.347, 6.096, 22.865], [2.702, 4.133, 20.111], [6.716, 6.362, 17.222], [5.54, 7.755, 21.065], [6.539, 9.581, 16.898], [7.878, 2.596, 24.261], [4.098, 9.593, 22.868], [6.624, 9.59, 22.677], [6.588, 4.348, 24.631], [1.337, 7.845, 24.628], [6.452, 2.641, 20.579], [1.374, 6.093, 22.672], [1.593, 7.246, 17.487], [0.3, 6.035, 18.983], [4.098, 6.094, 22.868], [-0.038, 0.849, 23.161], [5.491, 0.932, 21.063], [7.945, 4.198, 20.596], [5.433, 4.444, 21.069], [4.031, 4.514, 18.547], [1.485, 2.464, 20.553], [9.029, 7.844, 24.68], [0.256, 9.364, 14.795], [-0.035, 7.845, 23.156], [5.216, 7.843, 23.161], [2.629, 6.093, 24.256], [2.628, 2.595, 24.259], [3.778, 7.843, 24.684], [6.787, 6.032, 20.597], [2.629, 9.592, 24.258], [6.621, 2.594, 22.678], [6.585, 0.844, 24.631], [4.097, 6.814, 15.312], [7.183, 9.829, 20.522], [1.171, 5.984, 12.98], [4.147, 8.207, 19.415], [3.101, 3.201, 17.304], [8.004, 5.49, 15.952], [0.012, 10.128, 12.458], [3.903, 9.856, 12.287], [7.836, 1.43, 19.81], [10.233, 6.802, 14.713], [9.209, 7.933, 12.85], [1.018, 1.226, 14.006], [7.561, 8.131, 17.887], [1.661, 8.847, 18.667], [1.686, 3.125, 15.349], [4.061, 1.234, 18.225], [2.843, 6.248, 18.758], [8.225, 4.169, 13.016], [2.344, 10.612, 15.992], [10.214, 7.504, 16.989], [9.339, 1.095, 18.161]]}, "run_times": ["melt and quench of 2 cells with the learned potential PET-MAD, 64 runs (164 atoms): 2,066 to 4,894 s each on 4 vCPUs (AMD EPYC, Intel Xeon).", "r²SCAN relaxation in VASP, 127 runs (164 atoms): 2,316 to 6,812 s each on 16 vCPUs (AMD EPYC, Intel Xeon).", "HSE06 single point in VASP, 4 runs (164 atoms): 1,960 to 2,099 s each on 16 vCPUs (AMD EPYC)."]}